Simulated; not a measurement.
{"series": "Guests making the same hops into vacancies of amorphous Ru₅₀Ta₅₀, in which only the guest changes", "guest": "Hf", "host": "amorphous Ru₅₀Ta₅₀", "what": "One Hf atom on a site of Ru or Ta, hopping into a vacancy of that site's element beside it. A real glass needn't diffuse by vacancies, which can close up, above all when it's warm.", "method": "Plane-wave PAW DFT in our DFT code, in neutral cells at the host's own lattice, with a Gaussian smearing of 0.1 eV and no vibrational terms. r²SCAN relaxed the atoms to about 0.025 eV/Å, and ran climbing-image elastic bands to 0.06, at the one k-point (¼, ¼, ¼) and without the program's default test that a top has only one unstable direction. Its energies are single points with a search for lower electronic states, on a shifted 2×2×2 mesh, with a smooth cutoff centred on 510 eV, and are extrapolated to no smearing. PBEsol and RPBE have the same structures, scaled to the host's volume in that functional, with no relaxation or search of their own, so a very low barrier can come out negative. They start from r²SCAN's state, or for a foreign guest from V to Ni afresh, with a moment on it.", "search": "The learned potential PET-MAD-S 1.6 tried 24 random vacancies, each with up to three of its nearest like atoms. 15 stayed open at both ends of a hop with a barrier, and each took its easiest such hop. r²SCAN ran 12 of them for the host's own atom, and these are among those that it confirmed. So they aren't a fair sample of all its sites, and probably favour that atom over a guest. A guest starts from that atom's band. The potential also relaxed three bowed paths for it, and r²SCAN ran the lowest that went another way, if that was about as low. Other neighbours' hops, and the vacancy's way back round the guest, weren't tried.", "definitions": "The substitution energy is that of exchanging a host atom for the guest, with both elements as reservoirs. It and the binding count from any lower state to which the host relaxed once its atom was put back (host_settled_by_eV). A vacancy's formation energy is against its own element too. The binding is positive where the guest makes the vacancy cheaper to form. The barrier is the path's top over its start. The activation over the host's own atom is the guest's barrier, less that atom's on the same hop and less the binding. An element's reference is its crystal, relaxed in each functional: hexagonal close-packed Hf; hexagonal close-packed Ru; body-centred cubic Ta. A rate is (kT/h) exp(−barrier/kT), with that prefactor assumed, for a guest that is already at the start. It ignores the hop back, and so is no rate of diffusion. Neighbours lie within 0.45 Å of the sum of the two covalent radii. Charges and volumes are Bader's, and are null where the program warned of unstable basins at or beside the guest, and for Be, whose charges proved erratic. Moments are Hirshfeld's, and in a host that is otherwise no magnet a small one on the cell alone may be an artefact. atoms_near lists those within 3.6 Å of the guest, by their x, y and z from it in Å. band is at the one k-point, and gives each image's distance of the guest from its start in Å, and its energy in eV. Of the other bands, an unfinished one was usually stopped as too high, so its top is no saddle, and one to no well ends under 0.05 eV below its top. band's_warnings are the program's own codes. estimated_change_at_a_relaxed_volume_eV comes from the pressures and the bulk modulus, and isn't included in any value.", "lab_check": "This missed its check. In 14 cases in glasses of metals alone, changes between guests in the main method's mean activation over the host's own atom were set against those in measured activation energies of diffusion (Hahn et al., 1987; Dörner and Mehrer, 1991; Sharma et al., 1994; Faupel et al., 2003). They were off by a mean of 0.28 eV, or 99% of their measured size, and 3 of the 6 over 0.3 eV had the right sign. No barrier, binding, substitution energy or vacancy's energy was checked by itself.", "known_errors": "Sites differ, and one guest's barriers in one host scatter by a median 60% of their mean. A missed path leaves a barrier too high. Twice as many bowed paths from another seed moved 48 barriers by a mean of 0.000 eV (0.0% of their mean size). Going from the one k-point to the mesh moved 1309 barriers of voids and vacancies by a mean of 0.05 eV (5% of their mean size), and a 3×3×3 mesh then moved 16 voids' barriers by a mean of 0.02 eV (1% of their mean size). VASP's r²SCAN, on the same structures, differed from 23 barriers by a mean of 0.005 eV (0.5% of their mean size). The test of a top's order left 13 voids' barriers unchanged, 12 of them in metallic glasses. Three more, in trial cells of nitrides, gave no comparison, as the repeat found a lower start. No larger cell was tried.", "the_host": {"cells": "3 periodic cells with no surface, chosen from four or five for a low energy and no strong Bragg peak, though so small a cell can be partly ordered or demixed. Learned potentials quenched them from the melt (NEP89, under 1 GPa, at about 9 K/ps; PET-MAD-S 1.6 at about 60 and 70 K/ps). The learned PET-MAD-S 1.6 annealed each briefly and kept whichever of 550 or more local disturbances, swaps of unlike atoms among them, lowered it, and r²SCAN relaxed it to about zero stress. Such a glass can still settle further, and a deposited film can be more porous, less pure or crystalline.", "atoms_in_a_cell": {"Ru": 50, "Ta": 50}, "in_r²SCAN_without_spin": {"density_g_cm3": 14.5, "one_cell's_rough_bulk_modulus_GPa": 250, "states_at_the_Fermi_level_per_eV_and_atom": 0.72, "mean_Bader_charges_e": {"Ru": -1.0, "Ta": 1.0}}}, "over_the_hops": {"on_Ru_sites": {"substitution_energy_eV": {"count": 2, "mean": {"r²SCAN": 0.54, "PBEsol": 0.55, "RPBE": 0.54}, "r²SCAN's_range": [0.51, 0.57], "r²SCAN's_standard_error": 0.03, "methods'_agreement_beyond_0.05_eV": {"on_each_member's_sign": {"agree": 2, "disagree": 0}, "on_each_pair's_order": {"agree": 1, "disagree": 0}}}, "binding_to_the_vacancy_eV": {"count": 1, "mean": {"r²SCAN": 0.09, "PBEsol": 0.19, "RPBE": 0.13}, "methods'_agreement_beyond_0.05_eV": {"on_each_member's_sign": {"agree": 1, "disagree": 0}}}, "barrier_eV": {"count": 2, "mean": {"r²SCAN": 0.25, "PBEsol": 0.21, "RPBE": 0.21}, "r²SCAN's_range": [0.14, 0.37], "r²SCAN's_standard_error": 0.12, "methods'_agreement_beyond_0.05_eV": {"on_each_member's_sign": {"agree": 2, "disagree": 0}, "on_each_pair's_order": {"agree": 1, "disagree": 0}}}, "activation_over_the_host's_own_atom_eV": {"count": 1, "mean": {"r²SCAN": -0.92, "PBEsol": -0.93, "RPBE": -0.82}, "methods'_agreement_beyond_0.05_eV": {"on_each_member's_sign": {"agree": 1, "disagree": 0}}}}, "on_Ta_sites": {"substitution_energy_eV": {"count": 2, "mean": {"r²SCAN": -0.32, "PBEsol": -0.32, "RPBE": -0.28}, "r²SCAN's_range": [-0.44, -0.2], "r²SCAN's_standard_error": 0.12, "methods'_agreement_beyond_0.05_eV": {"on_each_member's_sign": {"agree": 2, "disagree": 0}, "on_each_pair's_order": {"agree": 1, "disagree": 0}}}, "binding_to_the_vacancy_eV": {"count": 2, "mean": {"r²SCAN": 0.21, "PBEsol": 0.23, "RPBE": 0.2}, "r²SCAN's_range": [0.1, 0.32], "r²SCAN's_standard_error": 0.11, "methods'_agreement_beyond_0.05_eV": {"on_each_member's_sign": {"agree": 2, "disagree": 0}, "on_each_pair's_order": {"agree": 1, "disagree": 0}}}, "barrier_eV": {"count": 2, "mean": {"r²SCAN": 0.57, "PBEsol": 0.52, "RPBE": 0.53}, "r²SCAN's_range": [0.26, 0.88], "r²SCAN's_standard_error": 0.31, "methods'_agreement_beyond_0.05_eV": {"on_each_member's_sign": {"agree": 2, "disagree": 0}, "on_each_pair's_order": {"agree": 1, "disagree": 0}}}, "activation_over_the_host's_own_atom_eV": {"count": 2, "mean": {"r²SCAN": -0.47, "PBEsol": -0.45, "RPBE": -0.44}, "r²SCAN's_range": [-0.55, -0.4], "r²SCAN's_standard_error": 0.08, "methods'_agreement_beyond_0.05_eV": {"on_each_member's_sign": {"agree": 2, "disagree": 0}, "on_each_pair's_order": {"agree": 1, "disagree": 0}}}}}, "hops": [{"hop": 1, "cell": 1, "between_sites_of": "Ru", "no_binding": "The guest's places with and without the vacancy are 1.1 Å apart, so the difference between two sites might count as binding.", "barrier_eV": {"r²SCAN": 0.14, "PBEsol": 0.08, "RPBE": 0.06}, "end_over_start_eV": {"r²SCAN": -0.38, "PBEsol": -0.41, "RPBE": -0.45}, "substitution_energy_eV": {"r²SCAN": 0.57, "PBEsol": 0.6, "RPBE": 0.59}, "barrier_of_the_host's_own_atom_eV": {"r²SCAN": 0.21, "PBEsol": 0.24, "RPBE": 0.19}, "vacancy's_formation_energy_with_no_guest_eV": {"r²SCAN": 2.15, "PBEsol": 2.3, "RPBE": 2.03}, "log10_of_the_hop's_rate_per_s": {"100 °C": {"r²SCAN": 11.1, "PBEsol": 11.9, "RPBE": 12.0, "spread": 0.9}, "400 °C": {"r²SCAN": 12.1, "PBEsol": 12.6, "RPBE": 12.7, "spread": 0.6}}, "in_r²SCAN": {"with_no_vacancy": {"distance_from_the_site_Å": 0.1, "neighbours": {"Ru": {"count": 7, "shortest_Å": 2.57, "mean_Å": 2.87}, "Ta": {"count": 6, "shortest_Å": 2.79, "mean_Å": 2.94}}, "charge_e": 1.26, "volume_Å³": 12.8, "moment_μB": 0.0}, "at_the_start": {"neighbours": {"Ru": {"count": 7, "shortest_Å": 2.44, "mean_Å": 3.16}, "Ta": {"count": 8, "shortest_Å": 2.75, "mean_Å": 3.1}}, "charge_e": 1.15, "volume_Å³": 15.0, "moment_μB": 0.0, "atoms_near": "Ru -1.60 -1.75 -0.57; Ta 0.69 2.26 1.40; Ta 2.28 1.07 -1.37; Ta 0.54 -1.37 -2.48; Ta -2.34 0.35 1.68; Ru -0.69 -2.30 1.94; Ru 2.66 -1.50 -0.49; Ta 1.99 -0.93 2.23; Ru 0.52 3.02 -1.16; Ru -0.15 0.12 3.27; Ta 0.61 -3.26 0.04; Ta -0.13 1.51 -2.99; Ru -1.61 2.98 0.62; Ru 3.19 1.05 1.00; Ta -2.45 -0.06 -2.58"}, "at_the_top": {"neighbours": {"Ru": {"count": 6, "shortest_Å": 2.47, "mean_Å": 3.22}, "Ta": {"count": 8, "shortest_Å": 2.74, "mean_Å": 3.13}}, "charge_e": 1.01, "volume_Å³": 15.7, "moment_μB": 0.0, "atoms_near": "Ru -0.98 -2.26 -0.20; Ta 1.37 1.53 1.82; Ta -1.80 -0.06 2.22; Ta 0.37 1.20 -2.64; Ta 1.06 -1.75 -2.09; Ru 1.09 2.65 -0.75; Ta 2.74 0.64 -0.95; Ta -1.93 -0.46 -2.29; Ru -0.86 2.74 1.21; Ru -3.49 -0.47 -0.34; Ru -0.19 -2.67 2.36"}, "moving_most_across_the_top": "the guest", "at_the_end": {"neighbours": {"Ru": {"count": 6, "shortest_Å": 2.57, "mean_Å": 2.82}, "Ta": {"count": 7, "shortest_Å": 2.78, "mean_Å": 3.16}}, "charge_e": 1.16, "volume_Å³": 14.3, "moment_μB": 0.0}, "jump_Å": 2.09, "neighbours_left_behind": 6, "other_atoms_that_moved_over_1_Å": [], "band": [[0.0, 0.0], [0.2, 0.03], [0.8, 0.11], [1.1, 0.02], [1.5], [1.8, -0.28], [2.1, -0.34]], "moved_with_spin": false, "rise_in_the_cell's_pressure_from_start_to_top_GPa": -0.02, "estimated_change_at_a_relaxed_volume_eV": {"barrier": 0.0}}}, {"hop": 2, "cell": 1, "between_sites_of": "Ta", "barrier_eV": {"r²SCAN": 0.26, "PBEsol": 0.3, "RPBE": 0.25}, "end_over_start_eV": {"r²SCAN": -0.76, "PBEsol": -0.64, "RPBE": -0.67}, "substitution_energy_eV": {"r²SCAN": -0.2, "PBEsol": -0.22}, "binding_to_the_vacancy_eV": {"r²SCAN": 0.32, "PBEsol": 0.36, "RPBE": 0.3}, "activation_over_the_host's_own_atom_eV": {"r²SCAN": -0.55, "PBEsol": -0.53, "RPBE": -0.53}, "barrier_of_the_host's_own_atom_eV": {"r²SCAN": 0.49, "PBEsol": 0.47, "RPBE": 0.48}, "vacancy's_formation_energy_with_no_guest_eV": {"r²SCAN": 2.5, "PBEsol": 2.61, "RPBE": 2.3}, "log10_of_the_hop's_rate_per_s": {"100 °C": {"r²SCAN": 9.4, "PBEsol": 8.9, "RPBE": 9.5, "spread": 0.6}, "400 °C": {"r²SCAN": 11.2, "PBEsol": 10.9, "RPBE": 11.3, "spread": 0.4}}, "in_r²SCAN": {"with_no_vacancy": {"distance_from_the_site_Å": 0.0, "neighbours": {"Ru": {"count": 7, "shortest_Å": 2.76, "mean_Å": 2.98}, "Ta": {"count": 7, "shortest_Å": 2.7, "mean_Å": 3.03}}, "charge_e": 1.29, "volume_Å³": 13.6, "moment_μB": 0.0}, "at_the_start": {"neighbours": {"Ru": {"count": 8, "shortest_Å": 2.69, "mean_Å": 3.0}, "Ta": {"count": 6, "shortest_Å": 2.78, "mean_Å": 3.15}}, "charge_e": 1.42, "volume_Å³": 14.1, "moment_μB": 0.0, "atoms_near": "Ru -0.12 -1.50 2.23; Ta -1.97 0.81 1.79; Ru 0.86 -2.58 -0.60; Ta 1.00 -0.58 -2.54; Ru 1.76 2.18 -0.28; Ru 2.75 -0.27 -0.66; Ru 0.61 1.86 2.39; Ru -2.37 1.89 -0.68; Ru -3.13 -0.66 -0.19; Ta -1.60 -2.73 0.54; Ta -0.45 3.16 0.41; Ta -0.24 2.25 -2.38; Ru -1.51 -2.21 -2.20"}, "at_the_top": {"neighbours": {"Ru": {"count": 6, "shortest_Å": 2.55, "mean_Å": 2.81}, "Ta": {"count": 7, "shortest_Å": 2.91, "mean_Å": 3.41}}, "charge_e": 1.46, "volume_Å³": 14.8, "moment_μB": 0.0, "atoms_near": "Ru -0.87 -1.79 1.60; Ru 2.20 -0.29 -1.47; Ru 1.09 2.16 -1.13; Ru -0.21 2.12 1.70; Ru 0.11 -2.48 -1.34; Ta -2.68 0.74 0.86; Ta 0.17 -0.54 -3.15; Ta 2.34 -2.44 0.19; Ta -1.09 3.19 -0.46; Ru 3.19 1.12 0.64; Ta -2.32 -2.68 -0.33; Ta -0.98 0.34 3.41"}, "moving_most_across_the_top": "the guest", "at_the_end": {"neighbours": {"Ru": {"count": 9, "shortest_Å": 2.57, "mean_Å": 2.97}, "Ta": {"count": 5, "shortest_Å": 2.97, "mean_Å": 3.22}}, "charge_e": 1.53, "volume_Å³": 13.9, "moment_μB": 0.0}, "jump_Å": 2.36, "neighbours_left_behind": 8, "other_atoms_that_moved_over_1_Å": [], "band": [[0.0, 0.0], [0.4, 0.09], [0.8, 0.2], [1.1, 0.23], [1.2, 0.19], [1.6, 0.0], [2.0, -0.42], [2.2, -0.61], [2.4, -0.71]], "moved_with_spin": false, "rise_in_the_cell's_pressure_from_start_to_top_GPa": 0.38, "estimated_change_at_a_relaxed_volume_eV": {"barrier": 0.02}}}, {"hop": 3, "cell": 2, "between_sites_of": "Ru", "barrier_eV": {"r²SCAN": 0.37, "PBEsol": 0.34, "RPBE": 0.35}, "end_over_start_eV": {"r²SCAN": -0.28, "PBEsol": -0.25, "RPBE": -0.26}, "substitution_energy_eV": {"r²SCAN": 0.51, "PBEsol": 0.51, "RPBE": 0.5}, "binding_to_the_vacancy_eV": {"r²SCAN": 0.09, "PBEsol": 0.19, "RPBE": 0.13}, "activation_over_the_host's_own_atom_eV": {"r²SCAN": -0.92, "PBEsol": -0.93, "RPBE": -0.82}, "barrier_of_the_host's_own_atom_eV": {"r²SCAN": 1.19, "PBEsol": 1.08, "RPBE": 1.04}, "vacancy's_formation_energy_with_no_guest_eV": {"r²SCAN": 2.29, "PBEsol": 2.21, "RPBE": 2.06}, "log10_of_the_hop's_rate_per_s": {"100 °C": {"r²SCAN": 7.9, "PBEsol": 8.3, "RPBE": 8.1, "spread": 0.4}, "400 °C": {"r²SCAN": 10.4, "PBEsol": 10.6, "RPBE": 10.5, "spread": 0.2}}, "in_r²SCAN": {"with_no_vacancy": {"distance_from_the_site_Å": 0.2, "neighbours": {"Ru": {"count": 6, "shortest_Å": 2.59, "mean_Å": 2.91}, "Ta": {"count": 8, "shortest_Å": 2.83, "mean_Å": 3.07}}, "charge_e": 1.24, "volume_Å³": 13.5, "moment_μB": 0.0}, "at_the_start": {"neighbours": {"Ru": {"count": 4, "shortest_Å": 2.67, "mean_Å": 2.76}, "Ta": {"count": 8, "shortest_Å": 2.85, "mean_Å": 3.1}}, "charge_e": 1.2, "volume_Å³": 14.8, "moment_μB": 0.0, "atoms_near": "Ru -0.20 0.21 2.65; Ru 1.65 -1.68 1.27; Ru -0.96 -0.90 -2.42; Ta 2.40 1.29 0.84; Ta 0.01 2.91 -0.37; Ta -2.76 -0.90 -0.53; Ru -2.05 1.53 -1.48; Ta 0.36 -2.78 -1.00; Ta -2.28 1.75 1.13; Ta -1.06 -2.46 1.61; Ta 0.72 1.25 -2.81"}, "at_the_top": {"neighbours": {"Ru": {"count": 6, "shortest_Å": 2.6, "mean_Å": 3.05}, "Ta": {"count": 10, "shortest_Å": 2.8, "mean_Å": 3.39}}, "charge_e": 1.32, "volume_Å³": 15.1, "moment_μB": 0.0, "atoms_near": "Ru 0.62 -1.45 2.07; Ru -2.19 -0.62 -1.48; Ta -0.57 1.71 -2.14; Ta 1.30 1.55 1.95; Ta -0.58 -2.80 -0.16; Ru 1.44 2.66 -0.52; Ru -1.23 0.58 2.76; Ru -0.07 -1.95 -2.58; Ta -1.06 3.01 0.62; Ta 2.28 -2.36 -0.31"}, "moving_most_across_the_top": "the guest", "at_the_end": {"neighbours": {"Ru": {"count": 5, "shortest_Å": 2.76, "mean_Å": 2.92}, "Ta": {"count": 8, "shortest_Å": 2.89, "mean_Å": 3.11}}, "charge_e": 1.34, "volume_Å³": 14.5, "moment_μB": 0.0}, "jump_Å": 2.58, "neighbours_left_behind": 7, "other_atoms_that_moved_over_1_Å": [], "band": [[0.0, 0.0], [0.2, 0.0], [0.5, -0.03], [0.6, -0.03], [0.7, -0.04], [1.0, 0.0], [1.5], [1.9, 0.01], [2.4, -0.32], [2.5, -0.4], [2.6, -0.47]], "band's_warnings": ["neb_end_point"], "moved_with_spin": false, "rise_in_the_cell's_pressure_from_start_to_top_GPa": -0.24, "estimated_change_at_a_relaxed_volume_eV": {"barrier": 0.0}}}, {"hop": 4, "cell": 3, "between_sites_of": "Ta", "barrier_eV": {"r²SCAN": 0.88, "PBEsol": 0.74, "RPBE": 0.81}, "end_over_start_eV": {"r²SCAN": -0.52, "PBEsol": -0.7, "RPBE": -0.47}, "substitution_energy_eV": {"r²SCAN": -0.44, "PBEsol": -0.42, "RPBE": -0.39}, "binding_to_the_vacancy_eV": {"r²SCAN": 0.1, "PBEsol": 0.1, "RPBE": 0.1}, "activation_over_the_host's_own_atom_eV": {"r²SCAN": -0.4, "PBEsol": -0.38, "RPBE": -0.36}, "barrier_of_the_host's_own_atom_eV": {"r²SCAN": 1.18, "PBEsol": 1.02, "RPBE": 1.07}, "vacancy's_formation_energy_with_no_guest_eV": {"r²SCAN": 3.33, "PBEsol": 3.53, "RPBE": 3.11}, "log10_of_the_hop's_rate_per_s": {"100 °C": {"r²SCAN": 1.0, "PBEsol": 2.9, "RPBE": 1.9, "spread": 1.9}, "400 °C": {"r²SCAN": 6.5, "PBEsol": 7.6, "RPBE": 7.0, "spread": 1.1}}, "in_r²SCAN": {"with_no_vacancy": {"distance_from_the_site_Å": 0.0, "neighbours": {"Ru": {"count": 9, "shortest_Å": 2.66, "mean_Å": 2.91}, "Ta": {"count": 6, "shortest_Å": 2.93, "mean_Å": 3.21}}, "charge_e": 1.58, "volume_Å³": 12.9, "moment_μB": 0.0}, "at_the_start": {"neighbours": {"Ru": {"count": 9, "shortest_Å": 2.65, "mean_Å": 2.92}, "Ta": {"count": 5, "shortest_Å": 2.92, "mean_Å": 3.24}}, "charge_e": 1.56, "volume_Å³": 13.5, "moment_μB": 0.0, "atoms_near": "Ru -2.47 0.15 0.94; Ru -1.86 -0.84 -1.75; Ru 1.30 0.43 -2.38; Ru -1.22 2.50 0.05; Ru 1.19 -2.45 1.03; Ta 1.75 -0.16 2.33; Ru 1.04 -2.18 -1.77; Ru -0.74 1.33 2.63; Ru 2.90 1.38 0.02; Ta -1.23 1.60 -2.52; Ta 3.02 -1.10 -0.45; Ru -1.15 -1.58 2.59; Ta 1.11 2.66 1.68; Ta 1.28 2.89 -1.37"}, "at_the_top": {"neighbours": {"Ru": {"count": 7, "shortest_Å": 2.53, "mean_Å": 2.8}, "Ta": {"count": 6, "shortest_Å": 3.33, "mean_Å": 3.53}}, "charge_e": 1.51, "volume_Å³": 14.6, "moment_μB": 0.0, "atoms_near": "Ru 2.05 -1.17 0.90; Ru -1.28 0.86 -2.04; Ru -1.88 1.56 0.84; Ru -0.51 -0.22 2.57; Ru 1.73 -0.73 -1.97; Ru 1.57 1.94 -1.91; Ta 2.27 1.26 2.07; Ta -0.29 -1.84 -2.80; Ta 1.26 -3.05 -0.75; Ru -0.25 3.42 -0.26; Ta -3.41 0.11 -0.69"}, "moving_most_across_the_top": "the guest", "at_the_end": {"neighbours": {"Ru": {"count": 10, "shortest_Å": 2.6, "mean_Å": 2.97}, "Ta": {"count": 5, "shortest_Å": 3.02, "mean_Å": 3.19}}, "charge_e": 1.58, "volume_Å³": 13.4, "moment_μB": 0.0}, "jump_Å": 3.06, "neighbours_left_behind": 9, "other_atoms_that_moved_over_1_Å": [], "band": [[0.0, 0.0], [0.1, 0.06], [0.5, 0.35], [1.0, 0.63], [1.6, 0.93], [2.2, 0.49], [2.9, -0.36], [3.1, -0.51]], "moved_with_spin": false, "rise_in_the_cell's_pressure_from_start_to_top_GPa": -0.5, "estimated_change_at_a_relaxed_volume_eV": {"barrier": -0.01}}}], "run_times": ["r²SCAN relaxations and elastic bands in our DFT code, for a hop into a vacancy, 4 runs (99 atoms): 35 to 49 s each on one H200.", "searches for lower electronic states, and single points in r²SCAN, PBEsol and RPBE, in our DFT code, 7 runs (99 to 100 atoms): 46 to 170 s each on one H200.", "a search for paths on the learned potential PET-MAD-S 1.6, 4 runs (99 atoms): 363 to 720 s each on 4 vCPUs (AMD EPYC, Intel Xeon).", "r²SCAN relaxations and elastic bands in our DFT code, for a hop into a vacancy, 4 runs (99 atoms): 711 to 3,079 s each on 16 vCPUs (Intel Xeon 6975P-C, Intel Xeon Platinum 8488C).", "searches for lower electronic states, and single points in r²SCAN, PBEsol and RPBE, in our DFT code, 4 runs (99 atoms): 161 to 194 s each on one H100.", "r²SCAN relaxations in our DFT code, of a guest on the host's site, 4 runs (100 atoms): 2,945 to 3,654 s each on 8 vCPUs (Intel Xeon).", "searches for lower electronic states, and single points in r²SCAN, PBEsol and RPBE, in our DFT code, 4 runs (100 atoms): 2,348 to 4,260 s each on 16 vCPUs (Intel Xeon 6975P-C, Intel Xeon Platinum 8488C).", "r²SCAN relaxation of an element's crystal in our DFT code, 3 runs (1 to 2 atoms): 11 to 15 s each on 8 vCPUs (AMD EPYC).", "PBEsol relaxation of an element's crystal in our DFT code, 3 runs (1 to 2 atoms): 8 to 10 s each on 8 vCPUs (AMD EPYC).", "RPBE relaxation of an element's crystal in our DFT code, 3 runs (1 to 2 atoms): 8 to 11 s each on 8 vCPUs (AMD EPYC)."]}